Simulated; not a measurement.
{"series": "Crystals in F-43m with 1 Mg, 1 Sb and 1 X in the primitive cell: Hall coefficients", "what_changes": "the element X, and at times its site or the structure's type", "about": "These values are gathered from the members' own records, and the series may have further members that aren't given here. A pair of members is compared in the methods that have both. The methods disagree on it if two put it in opposite orders, each by more than any stated margin, and it's otherwise too close to tell if one is within that margin. Signs are counted likewise. A percentage is null where the mean size is within the margin. Agreement between methods doesn't show that they're right.", "quantities": [{"quantity": "the mean weak-field Hall coefficient at 295 K, for equal mean free paths, in 1e-10 m³/C", "methods_and_checks": ["Plane-wave PAW DFT, on perfect crystals at zero pressure, some of which may really be disordered, or stable only at another pressure or temperature. The main method is r²SCAN. Every method takes the main one's 0 K lattice. The transport is semiclassical, and the scattering isn't calculated: all states are assumed to have equal paths. The mean is a third of the Hall tensor's trace, and is negative for electrons. Our Hall coefficients missed their lab check, which was fixed beforehand for equal paths. In 15 nonmagnetic compounds at room temperature, two of them silicides and none an aluminide, the main method's differed from the measured ones by a median 59%, with one sign wrong, and 5 of 14 elements' signs were wrong too. For equal times the compounds' differed by 57%, with no sign wrong. With the phonons' own scattering they differed by 39%, with no sign wrong, in the 14 that gave a value. Most of the measurements are of films or were read off figures, and three doubtful ones were left out. Other studies of three of our worst misses, which we looked for only afterwards, differ from those used by up to tenfold and lie nearer to ours, so these figures may overstate our errors up to twofold."], "members": [{"member": "MgNiSb (F-43m)", "note": "In HSE06 the program warned of a possible lower state, with a gap or unpaired spins, though true metals can get that warning too. None was searched for.", "r²SCAN": 2.18, "PBEsol": 2.07, "LAK": 2.24, "HSE06": 2.12, "r²SCAN with spin–orbit coupling": 2.29}, {"member": "MgCuSb (F-43m)", "note": "In r²SCAN its bands' parts of the mean Hall coefficient for equal paths nearly cancel, so unequal scattering could change even its sign.", "r²SCAN": 4.31, "PBEsol": 1.96, "LAK": 3.07, "HSE06": 5.36, "r²SCAN with spin–orbit coupling": -5.65}, {"member": "MgPdSb (F-43m)", "r²SCAN": 2.37, "PBEsol": 2.26, "LAK": 2.43, "HSE06": 2.35, "r²SCAN with spin–orbit coupling": 2.58}, {"member": "MgAgSb (F-43m)", "note": "Dispersion may matter to its structure, and was left out, so any weakly bound layers or chains may lie too far apart. The mean Hall coefficient's sign depends on the scattering: r²SCAN's for equal paths is the opposite of that for equal times and the phonons' own scattering in RPBE, and so may be wrong. In r²SCAN its bands' parts of the mean Hall coefficient for equal paths nearly cancel, so unequal scattering could change even its sign.", "r²SCAN": 1.24, "PBEsol": 0.772, "LAK": 0.752, "HSE06": 1.08, "r²SCAN with spin–orbit coupling": -7.43}, {"member": "MgPtSb (F-43m)", "r²SCAN": 2.44, "PBEsol": 2.28, "LAK": 2.55, "HSE06": 2.43, "r²SCAN with spin–orbit coupling": 2.66}], "agreement": {"margin": 0.05, "all methods": {"on_each_member's_sign": {"agree": 3, "disagree": 2}, "on_each_pair's_order": {"agree": 6, "disagree": 3, "too_close_to_tell": 1}}, "PBEsol against r²SCAN": {"on_each_member's_sign": {"agree": 5, "disagree": 0}, "on_each_pair's_order": {"agree": 6, "disagree": 3, "too_close_to_tell": 1}, "mean_difference": -0.64, "mean_absolute_difference_as_percent_of_the_mean_size": 25.5, "mean_absolute_difference_in_changes_between_members_as_percent_of_their_mean_size": 75.6}, "LAK against r²SCAN": {"on_each_member's_sign": {"agree": 5, "disagree": 0}, "on_each_pair's_order": {"agree": 10, "disagree": 0}, "mean_difference": -0.3, "mean_absolute_difference_as_percent_of_the_mean_size": 15.6, "mean_absolute_difference_in_changes_between_members_as_percent_of_their_mean_size": 50.7}, "HSE06 against r²SCAN": {"on_each_member's_sign": {"agree": 5, "disagree": 0}, "on_each_pair's_order": {"agree": 10, "disagree": 0}, "mean_difference": 0.16, "mean_absolute_difference_as_percent_of_the_mean_size": 10.4, "mean_absolute_difference_in_changes_between_members_as_percent_of_their_mean_size": 38.6}, "r²SCAN with spin–orbit coupling against r²SCAN": {"on_each_member's_sign": {"agree": 3, "disagree": 2}, "on_each_pair's_order": {"agree": 7, "disagree": 3}, "mean_difference": -3.62, "mean_absolute_difference_as_percent_of_the_mean_size": 152.9, "mean_absolute_difference_in_changes_between_members_as_percent_of_their_mean_size": 456.9}}}, {"quantity": "the mean weak-field Hall coefficient at 295 K, for equal relaxation times, in 1e-10 m³/C", "methods_and_checks": ["Plane-wave PAW DFT, on perfect crystals at zero pressure, some of which may really be disordered, or stable only at another pressure or temperature. The main method is r²SCAN. Every method takes the main one's 0 K lattice. The transport is semiclassical, and the scattering isn't calculated: all states are assumed to have equal times. The mean is a third of the Hall tensor's trace, and is negative for electrons. Our Hall coefficients missed their lab check, which was fixed beforehand for equal paths. In 15 nonmagnetic compounds at room temperature, two of them silicides and none an aluminide, the main method's differed from the measured ones by a median 59%, with one sign wrong, and 5 of 14 elements' signs were wrong too. For equal times the compounds' differed by 57%, with no sign wrong. With the phonons' own scattering they differed by 39%, with no sign wrong, in the 14 that gave a value. Most of the measurements are of films or were read off figures, and three doubtful ones were left out. Other studies of three of our worst misses, which we looked for only afterwards, differ from those used by up to tenfold and lie nearer to ours, so these figures may overstate our errors up to twofold."], "members": [{"member": "MgNiSb (F-43m)", "note": "In HSE06 the program warned of a possible lower state, with a gap or unpaired spins, though true metals can get that warning too. None was searched for.", "r²SCAN": 1.76, "PBEsol": 1.63, "LAK": 1.83, "HSE06": 1.65, "r²SCAN with spin–orbit coupling": 1.76}, {"member": "MgCuSb (F-43m)", "note": "In r²SCAN its bands' parts of the mean Hall coefficient for equal paths nearly cancel, so unequal scattering could change even its sign.", "r²SCAN": 12.4, "PBEsol": 5.18, "LAK": 9.47, "HSE06": 6.7, "r²SCAN with spin–orbit coupling": -8.08}, {"member": "MgPdSb (F-43m)", "r²SCAN": 1.71, "PBEsol": 1.58, "LAK": 1.76, "HSE06": 1.7, "r²SCAN with spin–orbit coupling": 1.77}, {"member": "MgAgSb (F-43m)", "note": "Dispersion may matter to its structure, and was left out, so any weakly bound layers or chains may lie too far apart. The mean Hall coefficient's sign depends on the scattering: r²SCAN's for equal paths is the opposite of that for equal times and the phonons' own scattering in RPBE, and so may be wrong. In r²SCAN its bands' parts of the mean Hall coefficient for equal paths nearly cancel, so unequal scattering could change even its sign.", "r²SCAN": -1.55, "PBEsol": -0.549, "LAK": -2.62, "HSE06": -4.03, "r²SCAN with spin–orbit coupling": -17.2}, {"member": "MgPtSb (F-43m)", "r²SCAN": 1.78, "PBEsol": 1.76, "LAK": 1.85, "HSE06": 1.78, "r²SCAN with spin–orbit coupling": 2.08}], "agreement": {"margin": 0.05, "all methods": {"on_each_member's_sign": {"agree": 4, "disagree": 1}, "on_each_pair's_order": {"agree": 5, "disagree": 3, "too_close_to_tell": 2}}, "PBEsol against r²SCAN": {"on_each_member's_sign": {"agree": 5, "disagree": 0}, "on_each_pair's_order": {"agree": 8, "disagree": 0, "too_close_to_tell": 2}, "mean_difference": -1.3, "mean_absolute_difference_as_percent_of_the_mean_size": 44.3, "mean_absolute_difference_in_changes_between_members_as_percent_of_their_mean_size": 59.2}, "LAK against r²SCAN": {"on_each_member's_sign": {"agree": 5, "disagree": 0}, "on_each_pair's_order": {"agree": 8, "disagree": 0, "too_close_to_tell": 2}, "mean_difference": -0.762, "mean_absolute_difference_as_percent_of_the_mean_size": 21.8, "mean_absolute_difference_in_changes_between_members_as_percent_of_their_mean_size": 25.5}, "HSE06 against r²SCAN": {"on_each_member's_sign": {"agree": 5, "disagree": 0}, "on_each_pair's_order": {"agree": 8, "disagree": 0, "too_close_to_tell": 2}, "mean_difference": -1.66, "mean_absolute_difference_as_percent_of_the_mean_size": 43.2, "mean_absolute_difference_in_changes_between_members_as_percent_of_their_mean_size": 49.6}, "r²SCAN with spin–orbit coupling against r²SCAN": {"on_each_member's_sign": {"agree": 4, "disagree": 1}, "on_each_pair's_order": {"agree": 5, "disagree": 3, "too_close_to_tell": 2}, "mean_difference": -7.15, "mean_absolute_difference_as_percent_of_the_mean_size": 190.1, "mean_absolute_difference_in_changes_between_members_as_percent_of_their_mean_size": 204.8}}}, {"quantity": "the mean weak-field Hall coefficient at 295 K, for the phonons' own scattering, in 1e-10 m³/C", "methods_and_checks": ["Plane-wave PAW DFT, on perfect crystals at zero pressure, some of which may really be disordered, or stable only at another pressure or temperature. The main method is r²SCAN. The linearised Boltzmann equation was solved at 295 K, at each functional's own 0 K lattice and without spin–orbit coupling, with harmonic phonons and their couplings from density-functional perturbation theory. It leaves out thermal expansion, anharmonicity, defects and all other scattering. The mean is a third of the Hall tensor's trace, and is negative for electrons. Our Hall coefficients missed their lab check, which was fixed beforehand for equal paths. In 15 nonmagnetic compounds at room temperature, two of them silicides and none an aluminide, the main method's differed from the measured ones by a median 59%, with one sign wrong, and 5 of 14 elements' signs were wrong too. For equal times the compounds' differed by 57%, with no sign wrong. With the phonons' own scattering they differed by 39%, with no sign wrong, in the 14 that gave a value. Most of the measurements are of films or were read off figures, and three doubtful ones were left out. Other studies of three of our worst misses, which we looked for only afterwards, differ from those used by up to tenfold and lie nearer to ours, so these figures may overstate our errors up to twofold."], "members": [{"member": "MgNiSb (F-43m)", "note": "In HSE06 the program warned of a possible lower state, with a gap or unpaired spins, though true metals can get that warning too. None was searched for.", "r²SCAN": 1.93, "PBEsol": 1.81, "RPBE": 1.84}, {"member": "MgCuSb (F-43m)", "r²SCAN": 19.1, "PBEsol": 10.1, "RPBE": 5.05}, {"member": "MgPdSb (F-43m)", "r²SCAN": 2.04, "PBEsol": 1.84, "RPBE": 1.88}, {"member": "MgAgSb (F-43m)", "note": "Dispersion may matter to its structure, and was left out, so any weakly bound layers or chains may lie too far apart. In RPBE the program puts the Hall tensor's numerical error at over 5%. With the phonons' scattering, the methods disagree on the mean Hall coefficient's sign.", "r²SCAN": 2.31, "PBEsol": 1.32, "RPBE": -0.156}, {"member": "MgPtSb (F-43m)", "r²SCAN": 1.82, "PBEsol": 1.88, "RPBE": 2.41}], "agreement": {"margin": 0.05, "all methods": {"on_each_member's_sign": {"agree": 4, "disagree": 1}, "on_each_pair's_order": {"agree": 4, "disagree": 5, "too_close_to_tell": 1}}, "PBEsol against r²SCAN": {"on_each_member's_sign": {"agree": 5, "disagree": 0}, "on_each_pair's_order": {"agree": 4, "disagree": 4, "too_close_to_tell": 2}, "mean_difference": -2.05, "mean_absolute_difference_as_percent_of_the_mean_size": 38.1, "mean_absolute_difference_in_changes_between_members_as_percent_of_their_mean_size": 54.4}, "RPBE against r²SCAN": {"on_each_member's_sign": {"agree": 4, "disagree": 1}, "on_each_pair's_order": {"agree": 4, "disagree": 5, "too_close_to_tell": 1}, "mean_difference": -3.24, "mean_absolute_difference_as_percent_of_the_mean_size": 63.8, "mean_absolute_difference_in_changes_between_members_as_percent_of_their_mean_size": 90.6}}}, {"quantity": "the transverse magnetoresistance at 295 K, in 10 T and for a path of 10 nm, in %", "methods_and_checks": ["Plane-wave PAW DFT, on perfect crystals at zero pressure, some of which may really be disordered, or stable only at another pressure or temperature. The main method is r²SCAN. Every method takes the main one's 0 K lattice. The transport is semiclassical, and the scattering isn't calculated: all states are assumed to have equal paths. It's a mean over three axes at right angles, and has no lab check."], "members": [{"member": "MgNiSb (F-43m)", "note": "In HSE06 the program warned of a possible lower state, with a gap or unpaired spins, though true metals can get that warning too. None was searched for.", "r²SCAN": 0.62, "PBEsol": 0.68, "LAK": 0.6, "HSE06": 0.61, "r²SCAN with spin–orbit coupling": 0.49}, {"member": "MgCuSb (F-43m)", "r²SCAN": 2.6, "PBEsol": 2.0, "LAK": 2.2, "HSE06": 2.8, "r²SCAN with spin–orbit coupling": 1.7}, {"member": "MgPdSb (F-43m)", "r²SCAN": 0.72, "PBEsol": 0.8, "LAK": 0.68, "HSE06": 0.7, "r²SCAN with spin–orbit coupling": 0.51}, {"member": "MgAgSb (F-43m)", "note": "Dispersion may matter to its structure, and was left out, so any weakly bound layers or chains may lie too far apart.", "r²SCAN": 2.2, "PBEsol": 1.9, "LAK": 2.0, "HSE06": 2.2, "r²SCAN with spin–orbit coupling": 1.7}, {"member": "MgPtSb (F-43m)", "r²SCAN": 0.85, "PBEsol": 1.0, "LAK": 0.79, "HSE06": 0.83, "r²SCAN with spin–orbit coupling": 0.49}], "agreement": {"margin": 0.01, "all methods": {"on_each_member's_sign": {"agree": 5, "disagree": 0}, "on_each_pair's_order": {"agree": 7, "disagree": 1, "too_close_to_tell": 2}}, "PBEsol against r²SCAN": {"on_each_member's_sign": {"agree": 5, "disagree": 0}, "on_each_pair's_order": {"agree": 10, "disagree": 0}, "mean_difference": -0.122, "mean_absolute_difference_as_percent_of_the_mean_size": 17.0, "mean_absolute_difference_in_changes_between_members_as_percent_of_their_mean_size": 34.6}, "LAK against r²SCAN": {"on_each_member's_sign": {"agree": 5, "disagree": 0}, "on_each_pair's_order": {"agree": 10, "disagree": 0}, "mean_difference": -0.144, "mean_absolute_difference_as_percent_of_the_mean_size": 10.3, "mean_absolute_difference_in_changes_between_members_as_percent_of_their_mean_size": 16.9}, "HSE06 against r²SCAN": {"on_each_member's_sign": {"agree": 5, "disagree": 0}, "on_each_pair's_order": {"agree": 10, "disagree": 0}, "mean_difference": 0.03, "mean_absolute_difference_as_percent_of_the_mean_size": 3.6, "mean_absolute_difference_in_changes_between_members_as_percent_of_their_mean_size": 8.5}, "r²SCAN with spin–orbit coupling against r²SCAN": {"on_each_member's_sign": {"agree": 5, "disagree": 0}, "on_each_pair's_order": {"agree": 7, "disagree": 1, "too_close_to_tell": 2}, "mean_difference": -0.42, "mean_absolute_difference_as_percent_of_the_mean_size": 30.0, "mean_absolute_difference_in_changes_between_members_as_percent_of_their_mean_size": 33.6}}}]}